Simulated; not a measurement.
{"formula": "C10H10N2O4", "space_group": "P-1", "property": "refractive index and optical absorption", "method": {"name": "r²SCAN+rVV10 by independent particles, moved to HSE06's gap, without excitons, local fields, phonons or spin–orbit coupling", "program": "dft", "known_error": "In our tests on three crystals of molecules or rare-gas atoms the refractive index was 6 to 9% too high, partly because their relaxed cells are denser than the measured ones."}, "notes": ["Local fields, which are strong in a molecule or a molecular ion, would lower the index most along its bonds, and can halve the birefringence, though they hardly changed a carbonate's.", "The onsets rest on HSE06's gap, which is too narrow in such crystals, and leave out excitons, which lower a real edge and so take back much of that error, or reverse it. In our two tests, that gap lay 0.3 and 0.4 eV above the measured edge of absorption.", "Coordinates of k are in the reciprocal axes of the conventional cell.", "The remaining notes are on the crystal's structure and ground state.", "In a crystal of molecules, the gap in r²SCAN+rVV10 was typically 35 to 45% narrower than by G₀W₀ in our tests."], "values": {"refractive_index_at_long_wavelengths": 1.73, "electronic_permittivity": 3.01, "refractive_index_at_589_nm": 1.79, "refractive_index_at_589_nm_by_polarisation": {"perpendicular to the bc plane": 1.5, "along c": 1.83, "at 14° from b": 2.0}, "birefringence_at_long_wavelengths": 0.431, "birefringence_at_589_nm": 0.501, "abbe_number": 18, "onset_of_direct_absorption_at_1_per_μm_eV": 4.02, "onset_above_band_gap_eV": 0.08, "onset_of_direct_absorption_at_10_per_μm_eV": 4.02, "direct_absorption_at_589_nm_per_μm": 0, "efficiency_of_an_ideal_solar_cell_0.5_μm_thick_by_direct_absorption_percent": 0.0}, "structure": {"cell": {"a": 6.74, "b": 7.699, "c": 10.388, "alpha": 76.19, "beta": 79.95, "gamma": 70.36}, "sites": [["C", "2i", 0.2034, 0.3812, 0.3728], ["C", "2i", 0.2361, 0.4839, 0.1412], ["C", "2i", 0.2466, 0.6378, 0.0291], ["C", "2i", 0.2536, 0.4732, 0.8409], ["C", "2i", 0.2548, 0.6266, 0.892], ["C", "2i", 0.2486, 0.8158, 0.0286], ["C", "2i", 0.2457, 0.9188, 0.1313], ["C", "2i", 0.2603, 0.7987, 0.8183], ["C", "2i", 0.2605, 0.8822, 0.6769], ["C", "2i", 0.2998, 0.8154, 0.463], ["H", "2i", 0.0458, 0.3678, 0.3797], ["H", "2i", 0.1496, 0.9167, 0.4338], ["H", "2i", 0.1463, 0.8787, 0.2202], ["H", "2i", 0.1895, 0.0696, 0.0935], ["H", "2i", 0.2228, 0.4269, 0.4596], ["H", "2i", 0.2262, 0.1308, 0.6959], ["H", "2i", 0.3213, 0.247, 0.3629], ["H", "2i", 0.335, 0.6905, 0.4211], ["H", "2i", 0.4266, 0.8794, 0.4313], ["H", "2i", 0.4057, 0.8846, 0.1594], ["O", "2i", 0.2299, 0.5262, 0.2597], ["O", "2i", 0.2341, 0.3325, 0.1267], ["O", "2i", 0.2563, 0.9118, 0.901], ["O", "2i", 0.2852, 0.7516, 0.6051], ["N", "2i", 0.2401, 0.0539, 0.6253], ["N", "2i", 0.2512, 0.35, 0.7962]], "relaxed_in": "r²SCAN+rVV10", "starting_structure": "a measured one from the Crystallography Open Database"}, "ground_state": {"method": "r²SCAN+rVV10", "program": "dft", "energy_above_hull_meV_per_atom": 298, "magnetic_order": "none"}, "notes_on_the_results": {"notes": ["Every transition is moved up by 0.79 eV, which makes the least direct gap 4.02 eV, as in HSE06. The band gap in HSE06 is 3.94 eV, and without phonons nothing is absorbed between the two.", "The transition across r²SCAN+rVV10's least direct gap, at a point near k = (0.4, 0.65, 0.34), is allowed: its Kane energy 2|p|²/m is 1.35 eV, as a mean over polarisations.", "Some polarisation reaches 1 per μm at 4.02 eV, and at 4.36 eV all of them do, a spread of 0.34 eV. The first polarisation lies at 45° from b and the last at 35° from c, 87° apart.", "Up to 11 eV, the mean ε₂, smoothed by 0.1 eV, has 8 peaks, of which the lowest in energy and the most prominent are 3.4 at 4.1 eV, 3.2 at 5.7 eV, 1.9 at 6.6 eV and 3.0 at 8.8 eV.", "The remaining notes are on the crystal's structure and ground state.", "Its volume ends 8% smaller than in the measured structure from which it began. The calculation leaves out thermal and zero-point expansion.", "Another structure of this formula, a measured one (COD 2218458) in space group P2_12_12_1, made of separate C₅H₅O₂N molecules, lies 125 meV per atom below the crystal."]}, "run_times": {"this_property": ["HSE06 single point with band energies (52 atoms, 12 k-points, bands at 7 k-points): 26 s on 16 vCPUs (Intel Xeon).", "r²SCAN+rVV10 single point with independent-particle optics (52 atoms, 40 k-points, 206 bands, k·p interpolation between the k-points): 41 s on 16 vCPUs (Intel Xeon).", "r²SCAN+rVV10 single point with independent-particle optics (52 atoms, 40 k-points, 1 k-point for the optics, 72 empty bands): 32 s on 16 vCPUs (Intel Xeon).", "Together these used 26 vCPU-minutes."]}}